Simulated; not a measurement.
{"formula": "V4SiC3", "space_group": "P6_3/mmc", "property": "optical response and colour of a metal", "method": {"name": "r²SCAN", "program": "dft", "known_error": "In our tests on 21 metals, its reflectance near 633 nm missed the measured one by 4 percentage points in the median, but by 19 to 28 in copper, TiN and AuAl₂, and in an earlier test by 38 in VN."}, "notes": ["The spectrum is that of independent particles, without local fields or spin–orbit coupling. The free electrons' damping isn't calculated, but taken as 0.1 eV. The transitions between bands are smeared by 0.1 eV, and their lifetimes, which would smooth peaks and dips, are left out.", "A reflectance is a flat surface's at normal incidence, and the colour is that of its mirror reflection in daylight. They and ε are means over polarisations. The film is free-standing and has that mean ε, and the sunlight is AM1.5G. The sphere is far smaller than the wavelength, and a value for a range is a mean over photon energy.", "The lowest plasmon is taken as the first energy at which ε₁ rises through zero with an ε₂ under 2, or under 5 if that zero is sharp. The strongest peak of energy loss can lie far higher. Over 8 eV ε₁ often grazes zero, so the plasmon can be many eV wide, and another zero could have counted. Its energy hasn't been tested against measurement."], "values": {"unscreened_plasma_energy_of_free_electrons_eV": 3.74, "least_unscreened_plasma_energy_over_polarisations_eV": 3.55, "polarisation_of_plasmon_and_onset": "none, as they are those of the mean ε", "lowest_plasmon_eV": 13.27, "interband_onset_eV": null, "reflectance_percent": {"450 nm": 48, "550 nm": 49, "633 nm": 49, "650 nm": 50}, "permittivity_at_633_nm": {"ε1": 1.6, "ε2": 17}, "interband_ε2": {"0.5 eV": 26, "0.75 eV": 38, "1 eV": 61, "1.25 eV": 43, "1.5 eV": 28, "2 eV": 17, "3 eV": 16, "5 eV": 13}, "colour_CIELAB": {"L*": 75, "a*": 1, "b*": 0, "C*": 1}, "sunlight_absorbed_by_an_opaque_piece_percent": 42, "daylight_through_a_10_nm_film_percent": 26, "width_of_hyperbolic_range_eV": 0.0, "absorption_of_a_small_sphere_in_water_um2_per_um3": {"400 to 700 nm": 13, "700 to 1350 nm": 4.5}, "mean_interband_ε2_from_800_to_2500_nm": 41}, "structure": {"cell": {"a": 2.926, "c": 21.752}, "sites": [["V", "4e", 0, 0, 0.1608], ["V", "4f", "1/3", "2/3", 0.0562], ["Si", "2c", "1/3", "2/3", 0.25], ["C", "2a", 0, 0, 0], ["C", "4f", "1/3", "2/3", 0.6116]], "relaxed_in": "r²SCAN", "starting_structure": "a calculated one from the Open Quantum Materials Database"}, "ground_state": {"method": "r²SCAN", "program": "dft", "energy_above_hull_meV_per_atom": 66, "magnetic_order": "none"}, "notes_on_the_results": {"notes": ["The free electrons' plasma energy is 3.74 eV (3.8 across c and 3.6 along c). The mean ε₁ first rises through zero at 0.60 eV, but with an ε₂ of 33 that is too damped to count as a plasmon. The lowest zero that is sharp, or has little loss, is the plasmon at 13.27 eV.", "Up to 8 eV, the mean ε₂ of the transitions between bands has local peaks of 62 at 1.0 eV and 16 at 5.4 eV. It is already over 1 at 0.3 eV, the lowest energy that is looked at, so no onset is given. A clear window, in which it stays under 1 just above the plasmon, is looked for only where the plasmon lies under 5 eV.", "At 633 nm, depending on the polarisation, it reflects 52% across c and 43% along c, a contrast of 9 points.", "The absorption of a small sphere of it in water has no strong, clear peak between 0.5 and 5 eV, but rises to 33 μm² per μm³ by 5 eV. The sphere's plasmon needs ε₁ near −3.5 and a small ε₂.", "From 5.35 eV to 5.49 eV, ε₁ is negative for one polarisation and positive for another, and that is the widest of several such stretches. But to count as hyperbolic it has to be larger in size than ε₂ in both, and no such range is 0.05 eV wide. Within that stretch it comes nearest at 5.40 eV, where ε is −1.1 + 16i across c and 0.80 + 14i along c."]}, "run_times": {"this_property": ["r²SCAN single point with independent-particle optics (16 atoms, 450 k-points, 95 empty bands): 28 min on 4 vCPUs (AMD EPYC)."]}}